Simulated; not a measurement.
{"material": "amorphous Al₇₄Si₂₆ oxide", "nominal_atomic_percent": {"Al": 28.14, "O": 61.98, "Si": 9.89}, "how_its_cells_were_made": "The learned potential PET-MAD-S 1.6 cooled 6 melts of about 100 atoms (starting temperature 3900 to 4200 K) at 85 to 93 K/ps, with its pressure corrected to DFT's, to 45% of their starting temperature, and then to 300 K in a few ps. VASP, in r²SCAN+rVV10 without spin, then relaxed each glass's atoms and volume at 0 K. Springs kept the hot anions from pairing. So fast a quench leaves more disorder than a real glass has, and the composition may really crystallise or unmix.", "cell": "Number 3 of 6. One cell's values scatter about the glass's.", "atoms_in_the_cell": {"Al": 28, "O": 62, "Si": 10}, "structure": {"method": "A learned potential's quench, last relaxed in r²SCAN+rVV10 by our DFT code.", "cubic_cell_side_angstrom": 10.724, "positions_angstrom": {"Al": [[0.93, 10.22, 3.92], [8.47, 1.62, 7.73], [1.85, 2.52, 9.11], [10.49, 1.94, 5.41], [2.29, 9.18, 1.14], [5.2, 2.36, 8.12], [8.61, 5.4, 1.2], [9.38, 2.22, 0.35], [6.48, 0.53, 10.31], [3.0, 6.18, 6.42], [3.28, 6.7, 0.88], [2.61, 8.15, 8.83], [5.87, 1.81, 2.62], [9.18, 10.18, 5.54], [4.9, 10.05, 7.84], [8.97, 1.01, 3.03], [9.5, 4.07, 3.24], [0.6, 8.11, 6.31], [5.07, 7.37, 7.96], [6.56, 3.08, 5.81], [6.37, 4.44, 3.15], [2.25, 7.72, 3.72], [1.99, 10.67, 6.93], [10.23, 9.9, 1.15], [7.04, 8.36, 5.9], [6.52, 3.34, 0.02], [6.37, 9.92, 3.66], [0.85, 5.08, 4.95]], "O": [[9.68, 5.44, 7.29], [9.69, 0.86, 1.45], [0.28, 9.95, 10.3], [7.53, 9.84, 5.06], [1.01, 4.0, 8.59], [3.23, 2.16, 4.96], [9.17, 1.09, 6.2], [3.1, 10.6, 0.7], [3.26, 6.69, 8.07], [5.07, 0.47, 3.82], [4.22, 8.81, 8.84], [7.09, 9.68, 10.52], [4.98, 3.4, 6.52], [3.72, 1.99, 2.38], [6.24, 6.63, 8.97], [2.53, 10.7, 3.54], [3.1, 7.95, 2.2], [0.62, 4.11, 3.16], [1.61, 8.95, 7.55], [9.51, 2.42, 3.95], [7.92, 6.91, 5.86], [5.77, 8.24, 4.61], [6.05, 8.81, 7.25], [9.77, 5.28, 4.7], [7.33, 4.93, 10.71], [8.91, 8.95, 1.61], [0.13, 1.93, 10.13], [5.46, 0.67, 8.85], [10.26, 5.95, 1.52], [9.21, 0.38, 8.74], [9.29, 3.06, 8.17], [9.25, 3.61, 1.37], [1.27, 6.31, 3.54], [2.95, 2.28, 10.46], [0.98, 0.6, 5.56], [2.19, 5.4, 1.24], [5.34, 5.67, 3.76], [6.08, 3.4, 1.73], [1.2, 6.44, 6.19], [0.28, 3.48, 6.1], [9.9, 10.55, 3.95], [7.46, 7.13, 0.67], [2.35, 7.91, 10.56], [1.25, 0.84, 8.32], [6.32, 8.98, 2.22], [7.71, 4.3, 5.85], [7.98, 5.06, 2.86], [5.03, 6.37, 6.38], [5.46, 3.38, 9.44], [3.7, 10.68, 6.77], [2.68, 4.54, 5.75], [7.29, 0.72, 2.86], [5.35, 1.16, 0.82], [3.14, 2.55, 7.72], [0.86, 9.46, 2.17], [6.83, 1.96, 7.17], [6.22, 2.92, 4.1], [7.67, 1.95, 10.47], [4.91, 6.25, 0.51], [9.79, 8.86, 6.39], [3.41, 7.12, 4.87], [1.28, 8.73, 4.77]], "Si": [[3.41, 3.15, 6.22], [7.42, 8.76, 1.09], [10.7, 0.48, 9.33], [10.44, 4.03, 7.64], [0.91, 5.43, 2.18], [3.67, 1.35, 0.8], [6.34, 6.27, 10.5], [5.02, 6.82, 4.8], [3.57, 1.11, 3.78], [8.71, 5.54, 5.95]]}}, "density": {"method": "The volume that VASP's r²SCAN+rVV10 gave after the learned potential's quench.", "known_error": "It was 4% from the measured density (root mean square) in 45 oxide glasses and dense films.", "g_per_cm3": 2.73}, "thermal_conductivity": {"method": "Calculated by the harmonic theory of Allen and Feldman, in r²SCAN+rVV10 without spin, by our plane-wave PAW DFT code. That relaxed the cell's atoms again at its volume, to 0.003 eV/Å, and found its force constants by perturbation theory, at 500 eV and Γ. They were interpolated to 4×4×4 wavevectors, with the long-ranged forces of the Born charges. A mode's diffusivity sums its couplings to the others by the heat flux, and we gave that sum's delta function a Gaussian's standard deviation of 1.5 meV, which is four spacings of the lower half of the modes. The modes have Bose–Einstein statistics, and the structure is frozen at every temperature. Anharmonicity, the long free paths of sound waves, any electrons' heat and a film's interfaces are left out.", "known_error": "It usually reads low, and it failed its check on films. For about 55 bulk oxide glasses at room temperature, it gave a median 0.8 of the measured value, and 0.65 to 1.1 for eight in ten. About a quarter of those were measured as diffusivities, which we multiplied by our own heat capacities. For 19 oxide and nitride films the median was 0.8 too, but that range was 0.5 to 1.6, and it predicted the changes between one laboratory's films no better than assuming none. In–Zn and In–Ga–Zn oxides read 0.45 to 0.75, and no oxide of Hf or Zr could be checked. Other temperatures are nearly unchecked, and the cold values can be much lower still, as Si₃N₄'s was at 100 K.", "at_300_k_w_per_m_k": 1.12, "along_x_y_and_z_at_300_k_w_per_m_k": [1.19, 1.08, 1.08], "by_temperature_w_per_m_k": {"100 K": 0.472, "150 K": 0.71, "200 K": 0.887, "250 K": 1.02, "300 K": 1.12, "400 K": 1.24, "500 K": 1.32, "600 K": 1.37}}, "dielectric_response": {"method": "Perturbation theory in r²SCAN+rVV10 by our DFT code, on a shifted 2×2×2 mesh, with the ions' part from the harmonic modes at Γ. One soft mode can dominate that part in a cell.", "known_error": "These weren't themselves checked against measurements. In 356 oxide cells both constants were a median 2% above those of a method in VASP, whose static constant erred by about 25% against measured oxides. That one was 1.6 to 1.8 times too high for five of nine films with much La or Zr, and only 0.4 to 0.6 of the four highest measured constants, those of Nb₂O₅, SrTa₂O₆, LaLuO₃ and a bismuth borate.", "electronic_dielectric_constant": 2.51, "static_dielectric_constant": 6.1, "mean_born_charges_e": {"Al": 2.7, "O": -1.72, "Si": 3.1}}, "run_times": ["r²SCAN+rVV10 relaxation, perturbation theory with a field and Allen–Feldman sums in our DFT code (100 atoms): 396 s on 16 vCPUs (AMD EPYC)."]}